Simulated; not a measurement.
{"formula": "SrMgAu", "space_group": "P4/nmm", "property": "Mössbauer parameters", "of": {"nucleus": "197Au"}, "method": {"name": "r²SCAN", "program": "dft", "known_error": "Those of linear gold(I) were 11 to 38% too small, and those of square-planar gold(III) up to 1.9 mm/s off, most of all where the measured one is near zero."}, "notes": ["Spin–orbit coupling is left out, which can move the gradients at and beside Au. In our tests it moved some heavy elements' by next to nothing, and Bi's in Bi₂Se₃ by over half.", "The line was fitted to shifts from −1.47 to +2.45 mm/s, so one outside that range may be further off."], "values": {"sites": {"Au": {"isomer_shift_mm_per_s": null, "quadrupole_splitting_mm_per_s": -0.54, "Vzz_1e21_V_per_m2": -5.06, "asymmetry": 0, "Vzz_axis": "along c"}}}, "structure": {"origin_choice": 2, "cell": {"a": 4.519, "c": 7.871}, "sites": [["Sr", "2c", 0.25, 0.25, 0.348], ["Mg", "2a", 0.75, 0.25, 0], ["Au", "2c", 0.25, 0.25, 0.7867]], "relaxed_in": "r²SCAN", "starting_structure": "a calculated one from the Alexandria database"}, "ground_state": {"method": "r²SCAN", "program": "dft", "energy_above_hull_meV_per_atom": 0, "magnetic_order": "none"}, "notes_on_the_results": {"notes": ["The parameters are for atoms at rest. Velocities are for the γ ray of 77.3 keV. The splitting has the sign of eQVzz, for the ground level's tabulated quadrupole moment Q of +547 mb (Stone, IAEA, INDC(NDS)-0833, 2021).", "At Au the isomer shift comes out as +6.25 mm/s.", "By Löwdin's projections in the DFT code, Au's d orbitals hold 9.75 electrons, and dxy + dx²−y² − (dxz + dyz)/2 − dz² is 0.00, with z along the axis of Vzz. These counts move charge from anions to cations, so they compare only between sites with like neighbours, and to about 0.03 electron. A positive imbalance makes Vzz more positive, but uneven p orbitals, which aren't counted, often outweigh it.", "The isomer shift is against a source in Pt, from the density at the nucleus by a straight line that is fitted to the measured shifts of 12 sites. It misses those by nearly a fifth of their range, so the shift isn't given as a value."]}, "run_times": {"this_property": ["r²SCAN single point with electric field gradients (6 atoms, 2,366 k-points): 84 s on 4 vCPUs (Intel Xeon).", "r²SCAN single point with electric field gradients on a coarser k-mesh as a check (6 atoms, 1,152 k-points): 21 s on 4 vCPUs (Intel Xeon).", "r²SCAN single point (6 atoms, 576 k-points): 16 s on 4 vCPUs (AMD EPYC).", "Together these used 8.1 vCPU-minutes."]}}